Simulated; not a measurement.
{"formula": "C22H4F8O2", "space_group": "P-1", "property": "relaxed structure and formation energy", "method": {"name": "r²SCAN+rVV10", "program": "dft", "known_error": "On molecular and organic crystals with hydrogen in our tests, none with a Hubbard U, it put 14 formation energies 0.1 eV per atom below their measured enthalpies, and made volumes 5% too small, on average. Its competing phases and elements may have used any of our builds. Put on one zero, their energies agreed within 0.13 meV per atom in nine of ten, but about one magnetic run in fifty ended in another state."}, "notes": ["A learned potential took the relaxation's first steps, and DFT finished it. No distortion of lower symmetry was looked for, except any that an order of spins or orbitals brings, so the crystal may be unstable against one.", "The hull is built from a list of measured and predicted phases of these elements, in the same method. Most of those were relaxed by a learned potential and then loosely by DFT, which in a few left the potential's cell as it was.", "The cohesive energy is relative to free atoms, and not to free molecules.", "An organic compound can lie far above the hull and still keep, since its bonds change only over high barriers.", "The groups are judged by their atoms' distances, and leave out bonds to metals.", "A label such as C1 counts that element's sites, in the structure's order.", "The formation energy is relative to graphite, H₂ molecules, O₂ molecules and F₂ molecules.", "Our list of phases has no other structure of this formula, so none was compared."], "caution": "Some of these results are doubtful; see the notes after them.", "values": {"formation_energy_eV_per_atom": -0.476, "energy_above_hull_meV_per_atom": 296, "cohesive_energy_eV_per_atom": 5.8, "band_gap_eV": 1.88, "gap_is_direct": false, "least_direct_gap_eV": 2.09, "density_g_per_cm3": 2.03, "volume_Å3_per_atom": 10.28, "magnetic_order": "none", "covalent_groups_of_non_metals_per_formula_unit": {"C22H4F8O2": 1}, "dimensions_of_bonding": 0, "is_polar": false, "nearest_neighbours_Å": {"C–H": 1.08, "C–O": 1.22, "C–F": 1.33, "C–C": 1.37}, "neighbours": {"C1, C6, C8 and C11": "3 C at 1.38 to 1.48 Å", "C2, C3, C5 and C7": "1 F at 1.33 to 1.34 Å and 2 C at 1.37 to 1.41 Å", "C4 and C10": "1 H at 1.08 to 1.09 Å and 2 C at 1.38 to 1.41 Å (C–C–C 120 to 121°)", "C9": "1 O at 1.22 Å and 2 C at 1.48 Å", "H1 and H2": "1 C at 1.08 to 1.09 Å", "O": "1 C at 1.22 Å", "F1, F2, F3 and F4": "1 C at 1.33 to 1.34 Å"}, "lowest_mixture_of_other_formulas": [{"formula": "C", "share_of_atoms": 0.556}, {"formula": "HF", "space_group": "Cmc2_1", "share_of_atoms": 0.222, "formation_energy_eV_per_atom": -1.678, "structure_is_from": "our own calculations"}, {"formula": "CF4", "space_group": "C2/c", "share_of_atoms": 0.139, "formation_energy_eV_per_atom": -2.036, "structure_is_from": "the Materials Project"}, {"formula": "CO2", "space_group": "Pa-3", "share_of_atoms": 0.083, "formation_energy_eV_per_atom": -1.384, "structure_is_from": "the Materials Project"}], "energy_above_that_mixture_meV_per_atom": 296}, "measured": ["Measured at an unlisted temperature: a = 4.894 Å, b = 5.627 Å, c = 14.684 Å, α = 93.06°, β = 92.42° and γ = 98.46° (Liang et al., Chemistry of Materials, 2010; COD 4000923). The relaxed volume is 7.2% smaller. In the measured cell, the relaxed fractional coordinates put every atom but H within 0.12 Å of its measured place, and every H within 0.19 Å. A measured place of H is often rough, above all where it was found with X-rays, which hardly see H and put it too near the atom that it is bonded to.", "Measured: volume 11.08 Å³/atom (296 K, diffraction)."], "structure": {"cell": {"a": 4.833, "b": 5.411, "c": 14.442, "alpha": 91.93, "beta": 92.01, "gamma": 101.18}, "sites": [["C", "2i", 0.0557, 0.0769, 0.2888], ["C", "2i", 0.0696, 0.1483, 0.8902], ["C", "2i", 0.1208, 0.7692, 0.1677], ["C", "2i", 0.1197, 0.1846, 0.379], ["C", "2i", 0.1362, 0.8416, 0.7728], ["C", "2i", 0.1861, 0.8743, 0.2581], ["C", "2i", 0.1982, 0.9496, 0.8601], ["C", "2i", 0.3064, 0.0949, 0.4373], ["C", "2i", 0.3657, 0.2097, 0.5321], ["C", "2i", 0.3735, 0.7853, 0.3191], ["C", "2i", 0.4337, 0.8922, 0.4072], ["H", "2i", 0.0209, 0.3369, 0.4034], ["H", "2i", 0.4738, 0.632, 0.2975], ["O", "2i", 0.2524, 0.3802, 0.5599], ["F", "2i", 0.1352, 0.2513, 0.9747], ["F", "2i", 0.2457, 0.5837, 0.1373], ["F", "2i", 0.2643, 0.6549, 0.7465], ["F", "2i", 0.379, 0.8684, 0.9173]], "relaxed_in": "r²SCAN+rVV10", "before_relaxation": {"source": "a measured one from the Crystallography Open Database", "space_group": "P-1", "cell": {"a": 4.894, "b": 5.627, "c": 14.684, "alpha": 93.06, "beta": 92.42, "gamma": 98.46}, "sites": [["C", "2i", 0.054, 0.0721, 0.2912], ["C", "2i", 0.0704, 0.149, 0.8841], ["C", "2i", 0.1135, 0.7668, 0.1728], ["C", "2i", 0.1201, 0.1795, 0.3799], ["C", "2i", 0.135, 0.8466, 0.7705], ["C", "2i", 0.1817, 0.8714, 0.2618], ["C", "2i", 0.1959, 0.9521, 0.8551], ["C", "2i", 0.3047, 0.0918, 0.4376], ["C", "2i", 0.3663, 0.2086, 0.5312], ["C", "2i", 0.3695, 0.7844, 0.3222], ["C", "2i", 0.4313, 0.8902, 0.4081], ["H", "2i", 0.038, 0.3108, 0.3995], ["H", "2i", 0.4529, 0.6531, 0.3034], ["O", "2i", 0.2544, 0.3764, 0.5577], ["F", "2i", 0.1386, 0.2541, 0.9689], ["F", "2i", 0.2365, 0.5794, 0.1439], ["F", "2i", 0.2596, 0.6598, 0.7446], ["F", "2i", 0.3797, 0.8685, 0.913]]}}, "notes_on_the_results": {"notes": ["Its volume ends 7% smaller than in the measured structure from which it began. The calculation leaves out thermal and zero-point expansion.", "The strongest bonds, judged by their lengths, form separate C₂₂H₄O₂F₈ groups, and the shortest contact between those is H–O at 2.27 Å. Between atoms other than H it is F–F at 2.83 Å.", "No moments survive from a start with parallel spins.", "The band gap is indirect, from the zone-boundary point k = (0, 0, 0.5) to the zone-boundary point k = (0.5, −0.5, 0). The least direct gap lies at a point near k = (0.05, −0.37, 0.02). Here k is in the reciprocal axes of the conventional cell.", "In our tests on crystals of molecules, so narrow a gap in r²SCAN+rVV10 was typically 25 to 40% narrower than HSE06's, which may itself be too narrow."]}, "run_times": {"relaxation_and_ground_state": ["The learned potential PET-MAD, first guess at the structure, which DFT may not use (36 atoms): 20 s on 4 vCPUs (Intel Xeon).", "r²SCAN+rVV10 single point (36 atoms, 30 k-points, spin-polarised): 16 s on 16 vCPUs (AMD EPYC).", "r²SCAN+rVV10 relaxation, 3 runs (36 atoms): from 7 s (30 k-points, 2 steps) to 32 s (30 k-points, 15 steps) on 16 vCPUs (AMD EPYC), summing to 56 s.", "r²SCAN+rVV10 single point with band energies, 3 runs (36 atoms, 30 k-points): from 11 s (bands at 52 k-points) to 13 s (bands at 99 k-points) on 16 vCPUs (AMD EPYC), summing to 36 s.", "Together these used 30 vCPU-minutes."]}}